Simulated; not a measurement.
{"formula": "AgIrTeO6", "space_group": "P-31c", "property": "a calculation that gave no result", "of": {"calculation": "magnetocrystalline anisotropy", "settings": {"functional": "r2SCAN", "self-consistent": false}}, "method": {"name": "magnetocrystalline anisotropy, for the crystal as relaxed in r²SCAN", "program": "dft"}, "notes": ["The remaining notes are on the crystal's structure and ground state.", "The magnetic orders were compared without spin–orbit coupling, which is strong on Ir, and can change which is lowest.", "r²SCAN can choose the wrong magnetic order, or give one to a crystal that really has none."], "caution": "The crystal's structure or ground state is in some doubt; see the notes after the results.", "structure": {"cell": {"a": 5.224, "c": 9.811}, "sites": [["Ag", "2b", 0, 0, 0], ["Ir", "2c", "1/3", "2/3", 0.25], ["Te", "2d", "2/3", "1/3", 0.25], ["O", "12i", -0.0008, 0.3734, 0.1404]], "relaxed_in": "r²SCAN", "starting_structure": "a calculated one from the Alexandria database"}, "ground_state": {"method": "r²SCAN", "program": "dft", "energy_above_hull_meV_per_atom": 22, "magnetic_order": "antiferromagnetic", "kind_of_order_is_decided_in_this_method": false}, "notes_on_the_results": {"notes": ["The anisotropy is not settled, since second variation couldn't be solved, and self-consistent runs alone aren't made for an order of so low a symmetry. The finest k-mesh has 196 points, with a smearing of 0.1 eV.", "The remaining notes are on the crystal's structure and ground state.", "The magnetic order is undecided, since the states that were compared may fill their orbitals differently.", "Without a U, the gap in r²SCAN of a compound with moments on an open d shell can be several times too narrow."]}, "run_times": {"this_calculation": ["r²SCAN single point with force-theorem magnetic anisotropy, stopped by an error (18 atoms, 196 k-points, spin-polarised): 2.2 min on 16 vCPUs (AMD EPYC).", "r²SCAN single point (18 atoms, 196 k-points, spin-polarised): 53 s on 16 vCPUs (AMD EPYC).", "pymatgen, Ewald sums of magnetic dipoles: 1 s on 4 vCPUs (AMD EPYC).", "Together these used 49 vCPU-minutes."]}}